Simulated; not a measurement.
{"property": "binding energies and charge levels of a defect pair", "host": "wurtzite GaN", "formula": "GaN", "space_group": "P6_3mc", "defect": "Al on a site of Ga next to a vacancy of Ga", "symbol": "Al_Ga–v_Ga", "method": "The defects' values and the gaps are calculated by DFT, and not measured. The main ones are the hybrid HSE06's, with r²SCAN's beside them where those were obtained. The program is the DFT code (and for some runs version 0.2.0), a plane-wave PAW code, at 420 eV, with one mean-value k-point in each supercell. In every functional the cell is held at r²SCAN's lattice, and the host's sites and the distances between them are r²SCAN's. At each charge r²SCAN relaxed many starts in the small cell (sites, bonds made or broken, spins and random moves), and the best of those in the main cell. HSE06 then relaxed the best few at the charges that might be stable, with further starts where a carrier might settle on one atom. Charged cells have Kumagai and Oba's correction (Phys. Rev. B 89, 195205), by our own code, with the static permittivity. Band edges are the perfect crystal's in the same functional, a hybrid's from a coarse mesh plus r²SCAN's change to a fine one, and they aren't shifted to the measured gap. As a check of the size, r²SCAN's lowest structures were relaxed again in the large cell. There is no spin–orbit coupling, dispersion term or vibrational energy. Each run's spin is collinear and fixed. Open shells with no net spin were tried only on dangling bonds in a covalent crystal, or where some moments had turned over by themselves. Holes on separate anions were mostly tried only with parallel spins, so their net spin is undecided.", "known_error": "Against 60 measured levels of pairs, most of them in Si and none a deep one in an oxide, this method's HSE06 missed by 0.09 eV on average and by at most 0.42, so close levels or spins may be in the wrong order, and 14 of the 60 came out metastable or at or beyond a band's edge. Against 18 measured binding energies HSE06 missed by 0.21 eV on average and by at most 0.74, nearly always binding too strongly. Other functionals' values weren't checked against measurements. Levels in wide-gap oxides and nitrides are probably less sure, since they move with the share of exact exchange. The large cell moved about 95% of r²SCAN's levels and bindings by 0.09 eV or less, though it tends to move a layered host's further. Searching 61 defects again, with three times the random moves, found a lower state in HSE06 for 5 of them, by 0.2 to 0.5 eV, and at 7 of 183 stable charges.", "definitions": "The two parts are nearest neighbours of their kinds of site, and an interstitial lies beside its partner or on an atom beside it. A binding energy is the separate parts' energy less the pair's, so it's positive where they attract. At a fixed charge the parts share it in the cheapest way that their counted states allow, which may leave a hole (h⁺) or an electron (e⁻) to the crystal. At a given Fermi level each has its own stable charge, and electrons come and go at that level. A neutral defect is the lowest of its neutral state and its charged ones with their carriers given to the crystal, at the band's edge or self-trapped. Each charge has the lowest sites, shape and spin that were found for it, so a level may join states on unlike sites. Levels are thermodynamic. Stable charges, structures and unlabelled values are HSE06's. A level at or just beyond an edge is of a localised state, and may lie inside the real gap, above all where HSE06's is too narrow. Another functional's values are for the same charges, from its own valence band, and may lie outside its own gap. They're left out where no such state was obtained in it, or its lowest isn't counted. A state isn't counted if a carrier has over 30% of its weight spread on the far half of the atoms, so shallow, hydrogen-like levels are missing, and such a donor or acceptor shows as charged across the gap. Nor is one in which the host breaks down at an extreme charge, by joining its anions with more holes than the parts bring or by further atoms leaving their sites, though most that have a milder charge's shape do count, as do most pairs with v_O at +2. Such states weren't searched in full. A state's energy is its cell's less the perfect cell's, with its electrons exchanged at the valence band's top and no reservoir for its atoms. Its nearest atoms are in Å from its middle. An atom's moment is the spin in its share of the cell, which can be a neighbour's dangling bond's. A small v is a vacancy.", "notes_with_values_in_HSE06_unless_they_name_another_method": ["Some of these results are doubtful; see the notes after them."], "band_gap_eV": {"HSE06": 3.2, "r2SCAN": 2.35}, "binding_energies": {"at_fixed_charge": [{"reaction": "Al_Ga(0) + v_Ga(+1) → Al_Ga–v_Ga(+1)", "binding_eV": {"HSE06": 0.0, "r2SCAN": -0.01, "r2SCAN_in_the_large_cell": -0.01}}, {"reaction": "Al_Ga(0) + v_Ga(0) → Al_Ga–v_Ga(0)", "binding_eV": {"HSE06": 0.02, "r2SCAN": 0.01, "r2SCAN_in_the_large_cell": 0.01}}, {"reaction": "Al_Ga(0) + v_Ga(-1) → Al_Ga–v_Ga(-1)", "binding_eV": {"HSE06": 0.05, "r2SCAN": 0.06, "r2SCAN_in_the_large_cell": 0.06}}, {"reaction": "Al_Ga(0) + v_Ga(-2) → Al_Ga–v_Ga(-2)", "binding_eV": {"HSE06": 0.08, "r2SCAN": 0.08, "r2SCAN_in_the_large_cell": 0.07}}, {"reaction": "Al_Ga(0) + v_Ga(-3) → Al_Ga–v_Ga(-3)", "binding_eV": {"HSE06": 0.08, "r2SCAN": 0.07, "r2SCAN_in_the_large_cell": 0.07}}], "by_fermi_level_in_HSE06": [{"fermi_level": "the valence band's top", "reaction": "Al_Ga(0) + v_Ga(+1) → Al_Ga–v_Ga(+1)", "binding_eV": {"HSE06": 0.0}}, {"fermi_level": "mid-gap", "reaction": "Al_Ga(0) + v_Ga(-1) → Al_Ga–v_Ga(-1)", "binding_eV": {"HSE06": 0.05}}, {"fermi_level": "the conduction band's bottom", "reaction": "Al_Ga(0) + v_Ga(-3) → Al_Ga–v_Ga(-3)", "binding_eV": {"HSE06": 0.08}}], "between_neutral_defects_in_HSE06": {"binding_eV": {"HSE06": 0.02}, "with_their_carriers_in_the_crystal": []}, "further_apart_in_r2SCAN": {"charge": -3, "about": "Some pairings beyond nearest neighbours, on the nearest pair's kinds of site, each relaxed once at its spin, with no search. A negative energy means that it's bound more strongly.", "pairings": [{"sites_apart_Å": 4.5, "energy_above_the_nearest_pair_eV": {"r2SCAN": 0.07}}, {"sites_apart_Å": 4.5, "energy_above_the_nearest_pair_eV": {"r2SCAN": 0.08}}]}}, "stable_charges_in_HSE06": [1, 0, -1, -2, -3], "charge_transition_levels": [{"transition": "(+1/0)", "above_valence_band_eV": {"HSE06": 0.71, "r2SCAN": 0.02, "r2SCAN_in_the_large_cell": 0.02}, "below_conduction_band_in_HSE06_eV": 2.49}, {"transition": "(0/-1)", "above_valence_band_eV": {"HSE06": 1.38, "r2SCAN": 0.94, "r2SCAN_in_the_large_cell": 0.95}, "below_conduction_band_in_HSE06_eV": 1.82}, {"transition": "(-1/-2)", "above_valence_band_eV": {"HSE06": 1.81, "r2SCAN": 1.35, "r2SCAN_in_the_large_cell": 1.34}, "below_conduction_band_in_HSE06_eV": 1.39}, {"transition": "(-2/-3)", "above_valence_band_eV": {"HSE06": 2.22, "r2SCAN": 1.74, "r2SCAN_in_the_large_cell": 1.74}, "below_conduction_band_in_HSE06_eV": 0.98}], "parts_alone": {"Al_Ga": {"stable_charges_in_HSE06": [0], "charge_transition_levels": []}, "v_Ga": {"stable_charges_in_HSE06": [1, 0, -1, -2, -3], "charge_transition_levels": [{"transition": "(+1/0)", "above_valence_band_eV": {"HSE06": 0.72, "r2SCAN": 0.04, "r2SCAN_in_the_large_cell": 0.04}, "below_conduction_band_in_HSE06_eV": 2.48}, {"transition": "(0/-1)", "above_valence_band_eV": {"HSE06": 1.42, "r2SCAN": 0.98, "r2SCAN_in_the_large_cell": 1.0}, "below_conduction_band_in_HSE06_eV": 1.78}, {"transition": "(-1/-2)", "above_valence_band_eV": {"HSE06": 1.83, "r2SCAN": 1.36, "r2SCAN_in_the_large_cell": 1.35}, "below_conduction_band_in_HSE06_eV": 1.37}, {"transition": "(-2/-3)", "above_valence_band_eV": {"HSE06": 2.22, "r2SCAN": 1.74, "r2SCAN_in_the_large_cell": 1.74}, "below_conduction_band_in_HSE06_eV": 0.98}]}}, "states": [{"method": "HSE06", "charge": 2, "stable_for_fermi_levels_eV": null, "net_spin_μB": 3, "structure": "One Al lies on a 4-fold site of Ga, with 4 N at 1.86 to 1.96 Å. A 4-fold site of Ga is empty, 3.19 Å from the Al. Of the host's other atoms, these have drawn together: N–N from 3.18 to 1.37 Å. Of the host's other atoms, these have drawn apart: N–Ga from 1.95 to 3.24 Å and N–Ga from 1.95 to 3.20 Å. Its largest moments, in μB, are 0.88 on N, 0.86 on N, 0.46 on N and 0.43 on N.", "energy_eV": {"HSE06": 7034.681}, "of_which_Kumagai_Oba_correction_eV": 0.212}, {"method": "HSE06", "charge": 1, "stable_for_fermi_levels_eV": [0.0, 0.71], "net_spin_μB": 0, "structure": "One Al lies on a 4-fold site of Ga, with 4 N at 1.88 to 1.90 Å. A 4-fold site of Ga is empty, 3.23 Å from the Al. Its largest moments, in μB, are 0.86 on N, -0.86 on N, 0.86 on N and -0.85 on N. With opposed moments it may be a broken-symmetry stand-in, in which case the true spin state and the gaps to other spins may differ.", "energy_eV": {"HSE06": 7034.333}, "of_which_Kumagai_Oba_correction_eV": -0.024, "nearest_atoms": ["Al 0.00 -0.95 1.31", "N -1.56 -1.79 0.67", "N 1.56 -1.79 0.67", "N 0.00 -0.90 3.20", "N 0.00 0.90 0.92", "N 0.00 -1.12 -2.03", "N 1.80 1.99 -2.03", "N -1.80 1.99 -2.03"], "next_state_found": {"method": "HSE06", "higher_by_eV": {"HSE06": 0.01}, "net_spin_μB": 2, "structure": "One Al lies on a 4-fold site of Ga, with 4 N at 1.88 to 1.90 Å. A 4-fold site of Ga is empty, 3.23 Å from the Al. Its largest moments, in μB, are 0.87 on N, 0.87 on N, 0.86 on N and -0.85 on N. With opposed moments it may be a broken-symmetry stand-in, in which case the true spin state and the gaps to other spins may differ."}}, {"method": "HSE06", "charge": 0, "stable_for_fermi_levels_eV": [0.71, 1.38], "net_spin_μB": 3, "structure": "One Al lies on a 4-fold site of Ga, with 4 N at 1.87 to 1.91 Å. A 4-fold site of Ga is empty, 3.19 Å from the Al. Its largest moments, in μB, are 0.71 on N, 0.69 on N, 0.68 on N and 0.61 on N.", "energy_eV": {"HSE06": 7035.038}, "of_which_Kumagai_Oba_correction_eV": 0, "nearest_atoms": ["Al 0.00 -0.93 1.29", "N 0.00 0.89 0.86", "N 1.56 -1.81 0.68", "N -1.56 -1.81 0.68", "N 0.00 -0.92 3.21", "N 0.00 -1.08 -1.99", "N 1.75 1.94 -1.99", "N -1.76 1.95 -1.99"], "next_state_found": {"method": "HSE06", "higher_by_eV": {"HSE06": 0.04}, "net_spin_μB": 1, "structure": "One Al lies on a 4-fold site of Ga, with 4 N at 1.83 to 1.93 Å. A 4-fold site of Ga is empty, 3.14 Å from the Al. Its largest moments, in μB, are -0.86 on N, 0.84 on N and 0.84 on N. With opposed moments it may be a broken-symmetry stand-in, in which case the true spin state and the gaps to other spins may differ."}}, {"method": "HSE06", "charge": -1, "stable_for_fermi_levels_eV": [1.38, 1.81], "net_spin_μB": 2, "structure": "One Al lies on a 4-fold site of Ga, with 4 N at 1.80 to 1.92 Å. A 4-fold site of Ga is empty, 3.18 Å from the Al. Its largest moments, in μB, are 0.83 on N and 0.83 on N.", "energy_eV": {"HSE06": 7036.42}, "of_which_Kumagai_Oba_correction_eV": 0.351, "nearest_atoms": ["Al -0.79 1.38 -0.01", "N 0.73 0.62 -0.64", "N -2.37 0.50 -0.61", "N -0.83 3.20 -0.61", "N -0.82 1.39 1.91", "N 2.47 -2.37 -0.65", "N -1.02 -2.42 -0.71", "N 0.78 -1.38 2.22"], "next_state_found": {"method": "HSE06", "higher_by_eV": {"HSE06": 0.04}, "net_spin_μB": 2, "structure": "One Al lies on a 4-fold site of Ga, with 4 N at 1.88 to 1.90 Å. A 4-fold site of Ga is empty, 3.22 Å from the Al. Its largest moments, in μB, are 0.84 on N and 0.83 on N."}}, {"method": "HSE06", "charge": -2, "stable_for_fermi_levels_eV": [1.81, 2.22], "net_spin_μB": 1, "structure": "One Al lies on a 4-fold site of Ga, with 4 N at 1.80 to 1.92 Å. A 4-fold site of Ga is empty, 3.17 Å from the Al. Its largest moments, in μB, are 0.85 on N.", "energy_eV": {"HSE06": 7038.226}, "of_which_Kumagai_Oba_correction_eV": 1.026, "nearest_atoms": ["Al -0.78 1.38 -0.01", "N 0.72 0.66 -0.67", "N -2.37 0.50 -0.62", "N -0.82 1.39 1.91", "N -0.84 3.20 -0.61", "N 2.50 -2.39 -0.69", "N 0.76 -1.39 2.13", "N -1.03 -2.42 -0.72"], "next_state_found": {"method": "HSE06", "higher_by_eV": {"HSE06": 0.06}, "net_spin_μB": 1, "structure": "One Al lies on a 4-fold site of Ga, with 4 N at 1.88 to 1.90 Å. A 4-fold site of Ga is empty, 3.21 Å from the Al. Its largest moments, in μB, are 0.84 on N."}}, {"method": "HSE06", "charge": -3, "stable_for_fermi_levels_eV": [2.22, 3.2], "net_spin_μB": 0, "structure": "One Al lies on a 4-fold site of Ga, with 4 N at 1.79 to 1.93 Å. A 4-fold site of Ga is empty, 3.16 Å from the Al.", "energy_eV": {"HSE06": 7040.444}, "of_which_Kumagai_Oba_correction_eV": 2.034, "nearest_atoms": ["Al -0.80 -1.36 -0.01", "N -0.98 0.29 -0.68", "N 0.75 -2.30 -0.62", "N -0.80 -1.41 1.91", "N -2.36 -2.34 -0.60", "N 0.80 3.40 -0.69", "N 2.56 0.35 -0.69", "N 0.80 1.36 2.19"]}], "search": {"charges_tried": [-5, -4, -3, -2, -1, 0, 1, 2, 3], "r2SCAN_relaxations_in_the_small_cell": 439, "r2SCAN_relaxations_in_the_main_cell": 34, "HSE06_relaxations": 35}, "host_crystal": {"lattice": "relaxed in r²SCAN", "primitive_cell_Å": ["3.1830 0.0000 0.0000", "-1.5915 2.7566 0.0000", "0.0000 0.0000 5.1833"], "atoms_Å": ["Ga 0.0000 1.8377 0.0001", "Ga 1.5915 0.9189 2.5917", "N 0.0000 1.8377 1.9530", "N 1.5915 0.9189 4.5447"], "static_permittivity_in_r2SCAN_xx_yy_zz": [9.6, 9.6, 10.6], "supercells": {"small": {"atoms": 72, "nearest_image_Å": 9.9}, "main": {"atoms": 156, "nearest_image_Å": 12.6, "matrix": [[3, -1, 1], [-2, -3, 2], [1, -2, -2]], "k_point": [0.23, 0.27, 0.25]}, "large": {"atoms": 312, "nearest_image_Å": 16.4}}}, "notes_on_the_results": {"notes_with_values_in_HSE06_unless_they_name_another_method": ["Al_Ga–v_Ga(+1) has another spin within 0.1 eV, so its spin is undecided.", "Al_Ga–v_Ga(0) has another spin within 0.1 eV, so its spin is undecided.", "Al_Ga–v_Ga(+2) has a state in which atoms of the host have joined or left their sites to take the further holes, which isn't counted. It would lie under the less positive charges for a Fermi level below 0.34 eV.", "Al_Ga–v_Ga(+3) has a state in which atoms of the host have joined or left their sites to take the further holes, which isn't counted. It would lie under the less positive charges for a Fermi level below 0.22 eV.", "v_Ga(+1) has another spin within 0.1 eV, so its spin is undecided.", "v_Ga(0) has another spin within 0.1 eV, so its spin is undecided.", "v_Ga(+2) has a state in which atoms of the host have joined or left their sites to take the further holes, which isn't counted. It would lie under the less positive charges for a Fermi level below 0.34 eV.", "v_Ga(+3) has a state in which atoms of the host have joined or left their sites to take the further holes, which isn't counted. It would lie under the less positive charges for a Fermi level below 0.28 eV."]}, "run_times": ["search of many r²SCAN relaxations, four at a time, in the small cell, 13 runs (71 to 72 atoms): 448 to 2,713 s each on 16 vCPUs (AMD EPYC, Intel Xeon).", "r²SCAN relaxation, in the main cell, 39 runs: 48 to 394 s each on 8 vCPUs (AMD EPYC, Intel Xeon).", "HSE06 band edges, in the primitive cell (4 atoms): 11 s on 32 vCPUs (AMD EPYC).", "r²SCAN band edges, in the primitive cell, 2 runs (4 atoms): 6 to 9 s each on 32 vCPUs (AMD EPYC).", "HSE06 relaxation, in the main cell, 36 runs: 6 to 20 s each on one H100.", "r²SCAN relaxation, in the large cell: 58 s on 32 vCPUs (AMD EPYC).", "r²SCAN relaxation, in the large cell, 5 runs: 6 to 11 s each on one H100."]}